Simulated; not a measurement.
{"formula": "C16H18CdN12O2S2", "space_group": "P-1", "property": "spin–orbit splittings at the band edges", "method": {"name": "r²SCAN with spin–orbit coupling", "program": "dft", "known_error": "In our tests on 11 semiconductors with no atom heavier than tellurium, r²SCAN's split-off energies were typically 5% under the measured ones (in Carrier and Wei, arXiv:cond-mat/0403409), while its gaps are usually too narrow, and its spin splittings have had only one test against measurement (Sakano et al., arXiv:1205.3005)."}, "notes": ["The bands, and so the gap, were made self-consistent with spin–orbit coupling, with no atom moved.", "The crystal has an inversion, which with time reversal keeps every level twofold, so no band's spins are split.", "Coordinates of k are in the reciprocal axes of the conventional cell.", "The remaining notes are on the crystal's structure and ground state.", "In a crystal of molecules, the gap in r²SCAN+rVV10 was typically 35 to 45% narrower than by G₀W₀ in our tests."], "values": {"r²SCAN_gap_without_the_coupling_eV": 3.17, "r²SCAN_gap_with_the_coupling_eV": 3.17, "valence_top_at": "zone-boundary point k = (0.5, 0, 0)", "conduction_bottom_at": "near k = (0.21, −0.37, 0.58)", "valence_spin_splitting_meV": 0, "valence_spin_splitting_coefficient_α_eV_Å": 0, "conduction_spin_splitting_meV": 0, "conduction_spin_splitting_coefficient_α_eV_Å": 0}, "structure": {"cell": {"a": 7.255, "b": 7.486, "c": 11.144, "alpha": 106.61, "beta": 94.55, "gamma": 110.99}, "sites": [["Cd", "1a", 0, 0, 0], ["C", "2i", 0.1308, 0.9982, 0.2855], ["C", "2i", 0.1781, 0.644, 0.9042], ["C", "2i", 0.184, 0.8713, 0.5115], ["C", "2i", 0.2501, 0.8318, 0.6186], ["C", "2i", 0.2629, 0.3142, 0.4053], ["C", "2i", 0.2825, 0.0671, 0.5112], ["C", "2i", 0.4048, 0.9821, 0.7151], ["C", "2i", 0.4964, 0.1757, 0.7029], ["O", "2i", 0.3123, 0.2243, 0.9811], ["N", "2i", 0.112, 0.1073, 0.2158], ["N", "2i", 0.1173, 0.7448, 0.9783], ["N", "2i", 0.1948, 0.3078, 0.2914], ["N", "2i", 0.226, 0.1226, 0.4063], ["N", "2i", 0.3468, 0.6719, 0.2086], ["N", "2i", 0.432, 0.2164, 0.6011], ["H", "2i", 0.0629, 0.7561, 0.434], ["H", "2i", 0.0809, 0.835, 0.2524], ["H", "2i", 0.1784, 0.683, 0.6271], ["H", "2i", 0.3026, 0.3138, 0.9344], ["H", "2i", 0.278, 0.5397, 0.2261], ["H", "2i", 0.2872, 0.6947, 0.1323], ["H", "2i", 0.3356, 0.4487, 0.4884], ["H", "2i", 0.4196, 0.3105, 0.0563], ["H", "2i", 0.4559, 0.9544, 0.7994], ["S", "2i", 0.2676, 0.5048, 0.8054]], "relaxed_in": "r²SCAN+rVV10", "starting_structure": "a measured one from the Crystallography Open Database"}, "ground_state": {"method": "r²SCAN+rVV10", "program": "dft", "energy_above_hull_meV_per_atom": 199, "magnetic_order": "none"}, "notes_on_the_results": {"notes": ["Without the coupling, neither edge is a threefold level that lies clear of the other bands, so no split-off energy is given.", "The remaining notes are on the crystal's structure and ground state.", "Its volume ends 6% smaller than in the measured structure from which it began. The calculation leaves out thermal and zero-point expansion."]}, "run_times": {"this_property": ["r²SCAN single point, 2 runs (51 atoms): 10 s (75 k-points) and 12 s (18 k-points) on 16 vCPUs.", "r²SCAN single point with band energies, 2 runs (51 atoms, 18 k-points): 16 s (bands at 45 k-points) and 17 s (bands at 94 k-points) on 16 vCPUs.", "r²SCAN+SOC single point with band energies (51 atoms, 18 k-points, with a search for the band edges over many further k-points): 18 s on 16 vCPUs (AMD EPYC).", "Together these used 19 vCPU-minutes."]}}